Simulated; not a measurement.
{"formula": "Ca2Rh5InAs2", "space_group": "P4/mbm", "property": "relaxed structure and formation energy", "method": {"name": "r²SCAN", "program": "dft", "known_error": "On compounds other than oxides and halides in our tests, it missed measured formation enthalpies by 0.06 eV per atom and volumes by 1.6% on average. Its competing phases and elements may have used any of our builds. Put on one zero, their energies agreed within 0.13 meV per atom in nine of ten, but about one magnetic run in fifty ended in another state."}, "notes": ["A learned potential took the relaxation's first steps, and DFT finished it. No distortion of lower symmetry was looked for, except any that an order of spins or orbitals brings, so the crystal may be unstable against one.", "The hull is built from a list of measured and predicted phases of these elements, in the same method. Most of those were relaxed by a learned potential and then loosely by DFT, which in a few left the potential's cell as it was.", "In our tests the cohesive energies of 22 transition metals missed by 0.4 eV per atom on average, and a compound carries its elements' errors in proportion.", "The states at the Fermi level are averaged over about 0.1 eV.", "A label such as Rh1 counts that element's sites, in the structure's order.", "Our list of phases has no other structure of this formula, so none was compared."], "structure": {"cell": {"a": 9.85, "c": 3.543}, "sites": [["Ca", "4g", 0.1732, 0.6732, 0], ["Rh", "2c", 0, 0.5, 0.5], ["Rh", "8j", 0.0691, 0.2139, 0.5], ["In", "2a", 0, 0, 0], ["As", "4g", 0.3744, 0.8744, 0]], "relaxed_in": "r²SCAN", "before_relaxation": {"source": "a calculated one from the Alexandria database", "space_group": "P4/mbm", "cell": {"a": 9.932, "c": 3.573}, "sites": [["Ca", "4g", 0.1734, 0.6734, 0], ["Rh", "2c", 0, 0.5, 0.5], ["Rh", "8j", 0.0689, 0.2134, 0.5], ["In", "2a", 0, 0, 0], ["As", "4g", 0.3747, 0.8747, 0]]}}, "values": {"formation_energy_eV_per_atom": -0.708, "energy_above_hull_meV_per_atom": 22, "cohesive_energy_eV_per_atom": 4.66, "band_gap_eV": 0.0, "states_at_fermi_level_per_eV_per_atom": 0.29, "unenhanced_sommerfeld_coefficient_mJ_per_K2_per_mol_of_atoms": 0.69, "density_g_per_cm3": 8.3, "volume_Å3_per_atom": 17.19, "magnetic_order": "none", "dimensions_of_bonding": 3, "is_polar": false, "nearest_neighbours_Å": {"Rh–As": 2.44, "Ca–As": 2.8, "Rh–In": 2.84}, "neighbours": {"Ca": "3 As (1 at 2.80 and 2 at 2.98 Å) and 10 Rh (2 at 2.99, 4 at 3.12 and 4 at 3.17 Å)", "Rh1": "4 As at 2.49 Å, 4 Rh at 2.90 Å and 4 Ca at 2.99 Å", "Rh2": "2 As at 2.44 Å (93° apart), 2 In at 2.84 Å, 4 Rh (1 at 2.90, 1 at 3.02 and 2 at 3.13 Å) and 4 Ca (2 at 3.12 and 2 at 3.17 Å)", "In": "8 Rh at 2.84 Å [cube]", "As": "6 Rh (4 at 2.44 and 2 at 2.49 Å) and 3 Ca (1 at 2.80 and 2 at 2.98 Å)"}, "shortest_distances_of_other_pairs_Å": {"Ca–Ca": 3.54, "In–In": 3.54, "Ca–In": 3.64}, "lowest_mixture_of_other_formulas": [{"formula": "Ca5Rh19As12", "space_group": "P-62m", "share_of_atoms": 0.436, "formation_energy_eV_per_atom": -0.804, "structure_is_by_analogy": true}, {"formula": "RhIn", "space_group": "Pm-3m", "share_of_atoms": 0.2, "formation_energy_eV_per_atom": -0.515, "structure_is_from": "the Materials Project"}, {"formula": "Ca3Rh2As2", "space_group": "Pbcm", "share_of_atoms": 0.191, "formation_energy_eV_per_atom": -1.043, "structure_is_from": "Alexandria"}, {"formula": "CaRh2", "space_group": "P6_3/mmc", "share_of_atoms": 0.173, "formation_energy_eV_per_atom": -0.448, "structure_is_by_analogy": true}], "energy_above_that_mixture_meV_per_atom": 22}, "notes_on_the_results": {"notes": ["Through its 3 As, Ca shares edges with 1 Ca and 2 Rh, and corners with 4 Ca (Ca–As–Ca 126°) and 14 Rh. Through its 4 As, Rh1 shares edges with 4 Ca and 6 Rh, and corners with 4 Ca and 8 Rh (Rh–As–Rh 137°). Through its 2 As, Rh2 shares edges with 2 Rh, and corners with 6 Ca and 6 Rh (Rh–As–Rh 93 to 145°). That count leaves out In.", "The formation energy is relative to fcc Ca, fcc Rh, tetragonal In and black As (not its usual form).", "No lower state came from starting with parallel spins.", "Its electrons could fill whole bands, but these overlap the next by at least 1.42 eV."]}, "run_times": {"relaxation_and_ground_state": ["The learned potential PET-MAD, first guess at the structure, which DFT may not use (20 atoms): 14 s on 4 vCPUs (AMD EPYC).", "r²SCAN single point, 4 runs (20 atoms): from 28 s (32 k-points, spin-polarised) to 60 s (90 k-points, spin-polarised, light settings) on 4 vCPUs (Intel Xeon), summing to 2.6 min.", "r²SCAN single point (20 atoms, 252 k-points): 12 s on 16 vCPUs (AMD EPYC).", "r²SCAN relaxation, 2 runs (20 atoms, 5 steps): 21 s (108 k-points) and 25 s (252 k-points) on 16 vCPUs.", "r²SCAN single point with band energies (20 atoms, 126 k-points, bands at 96 k-points): 14 s on 16 vCPUs (AMD EPYC).", "Together these used 31 vCPU-minutes."]}}